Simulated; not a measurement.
{"series": "Si on Sb in GaSb", "what_changes": "the dopant's concentration, and with it the shape of its ordered array", "about": "These values are gathered from the members' own records, and the series may have further members that aren't given here. A pair of members is compared in the methods that have both. The methods disagree on it if two put it in opposite orders, each by more than any stated margin, and it's otherwise too close to tell if one is within that margin. Signs are counted likewise. A percentage is null where the mean size is within the margin. Agreement between methods doesn't show that they're right.", "quantities": [{"quantity": "free electrons for each dopant, with holes negative", "methods_and_checks": ["Plane-wave PAW calculations in VASP 6.6.1 (our patched build) of ordered supercells with the undoped lattice, on r²SCAN's structures (with rVV10 in a layered host), with no spin–orbit coupling. Our own script unfolds their bands onto the host's."], "members": [{"member": "1.56% of the Sb sites (2.7×10²⁰ cm⁻³)", "r²SCAN": -1.0, "TASK": -1.0, "LAK": -1.0}, {"member": "3.12% of the Sb sites (5.5×10²⁰ cm⁻³)", "r²SCAN": -1.0, "TASK": -1.0, "LAK": -1.0}, {"member": "6.25% of the Sb sites (1.1×10²¹ cm⁻³)", "HSE06": -1.0, "r²SCAN": -1.0, "TASK": -1.0, "LAK": -1.0}], "agreement": {"margin": 0.15, "all methods": {"on_each_member's_sign": {"agree": 3, "disagree": 0}, "on_each_pair's_order": {"agree": 0, "disagree": 0, "too_close_to_tell": 3}}, "TASK against r²SCAN": {"on_each_member's_sign": {"agree": 3, "disagree": 0}, "on_each_pair's_order": {"agree": 0, "disagree": 0, "too_close_to_tell": 3}, "mean_difference": 0.0, "mean_absolute_difference_as_percent_of_the_mean_size": 0.0, "mean_absolute_difference_in_changes_between_members_as_percent_of_their_mean_size": null}, "LAK against r²SCAN": {"on_each_member's_sign": {"agree": 3, "disagree": 0}, "on_each_pair's_order": {"agree": 0, "disagree": 0, "too_close_to_tell": 3}, "mean_difference": 0.0, "mean_absolute_difference_as_percent_of_the_mean_size": 0.0, "mean_absolute_difference_in_changes_between_members_as_percent_of_their_mean_size": null}}}, {"quantity": "the change in the gap between the host's band edges, at the undoped lattice, in eV", "methods_and_checks": ["Plane-wave PAW calculations in VASP 6.6.1 (our patched build) of ordered supercells with the undoped lattice, on r²SCAN's structures (with rVV10 in a layered host), with no spin–orbit coupling. Our own script unfolds their bands onto the host's. None of these functionals has the carriers' dynamical screening, which narrows a real doped crystal's gap, and only the hybrid has part of their exchange. The gap's narrowing by carriers missed our check: for Si in β-Ga₂O₃ and Zn in GaAs, HSE06 gave only about 12% of that inferred from measurements, and the meta-GGAs about 5%. For 11 isovalent dopants in tetrahedral hosts and In₂O₃, HSE06's change of gap, with the lattice free, always had the measured sign, and a median error of 0.02 eV, or 18% (15 to 34% in the meta-GGAs). It missed our check on the differences between one host's dopants. The array's shape matters. For 147 dopants in two shapes of cell, scaled to one concentration, r²SCAN's change of gap differed by a median of 0.012 eV (28% of it), and for one in ten by over 0.04 eV, or more than its own size. The edges are the host's own, at Γ and at Γ, and each is the mean of any states that the dopant splits, at one k-point of the cell. Its own states, a split-off one or another valley may lie further into the gap."], "members": [{"member": "1.56% of the Sb sites (2.7×10²⁰ cm⁻³)", "r²SCAN": -0.003, "TASK": -0.008, "LAK": -0.005}, {"member": "3.12% of the Sb sites (5.5×10²⁰ cm⁻³)", "r²SCAN": 0.0, "TASK": 0.01, "LAK": -0.006}, {"member": "6.25% of the Sb sites (1.1×10²¹ cm⁻³)", "HSE06": -0.031, "r²SCAN": 0.005, "TASK": 0.021, "LAK": -0.003}], "agreement": {"margin": 0.01, "all methods": {"on_each_member's_sign": {"agree": 0, "disagree": 1, "too_close_to_tell": 2}, "on_each_pair's_order": {"agree": 0, "disagree": 0, "too_close_to_tell": 3}}, "TASK against r²SCAN": {"on_each_member's_sign": {"agree": 0, "disagree": 0, "too_close_to_tell": 3}, "on_each_pair's_order": {"agree": 0, "disagree": 0, "too_close_to_tell": 3}, "mean_difference": 0.007, "mean_absolute_difference_as_percent_of_the_mean_size": null, "mean_absolute_difference_in_changes_between_members_as_percent_of_their_mean_size": null}, "LAK against r²SCAN": {"on_each_member's_sign": {"agree": 0, "disagree": 0, "too_close_to_tell": 3}, "on_each_pair's_order": {"agree": 0, "disagree": 0, "too_close_to_tell": 3}, "mean_difference": -0.00533, "mean_absolute_difference_as_percent_of_the_mean_size": null, "mean_absolute_difference_in_changes_between_members_as_percent_of_their_mean_size": null}}}, {"quantity": "the change in the gap once the lattice is free, in eV", "methods_and_checks": ["Plane-wave PAW calculations in VASP 6.6.1 (our patched build) of ordered supercells with the undoped lattice, on r²SCAN's structures (with rVV10 in a layered host), with no spin–orbit coupling. Our own script unfolds their bands onto the host's. None of these functionals has the carriers' dynamical screening, which narrows a real doped crystal's gap, and only the hybrid has part of their exchange. The gap's narrowing by carriers missed our check: for Si in β-Ga₂O₃ and Zn in GaAs, HSE06 gave only about 12% of that inferred from measurements, and the meta-GGAs about 5%. For 11 isovalent dopants in tetrahedral hosts and In₂O₃, HSE06's change of gap, with the lattice free, always had the measured sign, and a median error of 0.02 eV, or 18% (15 to 34% in the meta-GGAs). It missed our check on the differences between one host's dopants. The array's shape matters. For 147 dopants in two shapes of cell, scaled to one concentration, r²SCAN's change of gap differed by a median of 0.012 eV (28% of it), and for one in ten by over 0.04 eV, or more than its own size. The edges are the host's own, at Γ and at Γ, and each is the mean of any states that the dopant splits, at one k-point of the cell. Its own states, a split-off one or another valley may lie further into the gap. To that is added the undoped host's change of gap, in r²SCAN, under the strain that would free the doped cell."], "members": [{"member": "1.56% of the Sb sites (2.7×10²⁰ cm⁻³)", "r²SCAN": 0.032, "TASK": 0.027, "LAK": 0.03}, {"member": "3.12% of the Sb sites (5.5×10²⁰ cm⁻³)", "r²SCAN": 0.069, "TASK": 0.079, "LAK": 0.063}, {"member": "6.25% of the Sb sites (1.1×10²¹ cm⁻³)", "HSE06": 0.104, "r²SCAN": 0.14, "TASK": 0.156, "LAK": 0.133}], "agreement": {"margin": 0.01, "all methods": {"on_each_member's_sign": {"agree": 3, "disagree": 0}, "on_each_pair's_order": {"agree": 3, "disagree": 0}}, "TASK against r²SCAN": {"on_each_member's_sign": {"agree": 3, "disagree": 0}, "on_each_pair's_order": {"agree": 3, "disagree": 0}, "mean_difference": 0.007, "mean_absolute_difference_as_percent_of_the_mean_size": 12.9, "mean_absolute_difference_in_changes_between_members_as_percent_of_their_mean_size": 19.4}, "LAK against r²SCAN": {"on_each_member's_sign": {"agree": 3, "disagree": 0}, "on_each_pair's_order": {"agree": 3, "disagree": 0}, "mean_difference": -0.005, "mean_absolute_difference_as_percent_of_the_mean_size": 6.2, "mean_absolute_difference_in_changes_between_members_as_percent_of_their_mean_size": 4.6}}}, {"quantity": "the Fermi level's depth into the valence band, in eV", "methods_and_checks": ["Plane-wave PAW calculations in VASP 6.6.1 (our patched build) of ordered supercells with the undoped lattice, on r²SCAN's structures (with rVV10 in a layered host), with no spin–orbit coupling. Our own script unfolds their bands onto the host's. The rise of the absorption edge, or of the Fermi level over the valence edge, missed our check: for 10 donors in oxides and GaN, HSE06's was always above the measured one, by a median of 0.24 eV, or 82%, and the meta-GGAs' by 0.23 to 0.29 eV. It had the right order in 39 of the 41 pairs of one lab's samples that differ by over 0.05 eV. Between two shapes of cell, for 120 donors and acceptors in r²SCAN, the dopant's effect on the Fermi level differed by a median of 0.006 eV (2% of its depth), and for one in ten by over 0.04 eV (9%). Its effect on the mass differed by under 4% of the mass for nine in ten."], "members": [{"member": "1.56% of the Sb sites (2.7×10²⁰ cm⁻³)", "r²SCAN": 0.162, "TASK": 0.174, "LAK": 0.162}, {"member": "3.12% of the Sb sites (5.5×10²⁰ cm⁻³)", "r²SCAN": 0.25, "TASK": 0.269, "LAK": 0.251}, {"member": "6.25% of the Sb sites (1.1×10²¹ cm⁻³)", "HSE06": 0.383, "r²SCAN": 0.38, "TASK": 0.408, "LAK": 0.381}], "agreement": {"margin": 0.03, "all methods": {"on_each_member's_sign": {"agree": 3, "disagree": 0}, "on_each_pair's_order": {"agree": 3, "disagree": 0}}, "TASK against r²SCAN": {"on_each_member's_sign": {"agree": 3, "disagree": 0}, "on_each_pair's_order": {"agree": 3, "disagree": 0}, "mean_difference": 0.0197, "mean_absolute_difference_as_percent_of_the_mean_size": 7.4, "mean_absolute_difference_in_changes_between_members_as_percent_of_their_mean_size": 7.3}, "LAK against r²SCAN": {"on_each_member's_sign": {"agree": 3, "disagree": 0}, "on_each_pair's_order": {"agree": 3, "disagree": 0}, "mean_difference": 0.000667, "mean_absolute_difference_as_percent_of_the_mean_size": 0.3, "mean_absolute_difference_in_changes_between_members_as_percent_of_their_mean_size": 0.5}}}, {"quantity": "the holes' optical mass, in free electron masses", "methods_and_checks": ["Plane-wave PAW calculations in VASP 6.6.1 (our patched build) of ordered supercells with the undoped lattice, on r²SCAN's structures (with rVV10 in a layered host), with no spin–orbit coupling. Our own script unfolds their bands onto the host's. The masses missed our check against measured plasma energies: for 10 pairs of host and dopant, HSE06's median error was 32%, and the meta-GGAs' 19 to 34%. In HSE06, Mo in In₂O₃ got no mass, and counts as a miss. P in Ge was within 1%, Sn in In₂O₃ about 10% too light, C in GaAs 45% too heavy, and Nb in SrTiO₃ 65% too light. Two labs' masses for Al in ZnO themselves differ by a factor of 1.8. Between two shapes of cell, for 120 donors and acceptors in r²SCAN, the dopant's effect on the Fermi level differed by a median of 0.006 eV (2% of its depth), and for one in ten by over 0.04 eV (9%). Its effect on the mass differed by under 4% of the mass for nine in ten."], "members": [{"member": "1.56% of the Sb sites (2.7×10²⁰ cm⁻³)", "r²SCAN": 0.297, "TASK": 0.287, "LAK": 0.304}, {"member": "3.12% of the Sb sites (5.5×10²⁰ cm⁻³)", "r²SCAN": 0.316, "TASK": 0.303, "LAK": 0.321}, {"member": "6.25% of the Sb sites (1.1×10²¹ cm⁻³)", "HSE06": 0.346, "r²SCAN": 0.347, "TASK": 0.333, "LAK": 0.354}], "agreement": {"margin": 0.03, "all methods": {"on_each_member's_sign": {"agree": 3, "disagree": 0}, "on_each_pair's_order": {"agree": 1, "disagree": 0, "too_close_to_tell": 2}}, "TASK against r²SCAN": {"on_each_member's_sign": {"agree": 3, "disagree": 0}, "on_each_pair's_order": {"agree": 1, "disagree": 0, "too_close_to_tell": 2}, "mean_difference": -0.0123, "mean_absolute_difference_as_percent_of_the_mean_size": 3.9, "mean_absolute_difference_in_changes_between_members_as_percent_of_their_mean_size": 8.0}, "LAK against r²SCAN": {"on_each_member's_sign": {"agree": 3, "disagree": 0}, "on_each_pair's_order": {"agree": 2, "disagree": 0, "too_close_to_tell": 1}, "mean_difference": 0.00633, "mean_absolute_difference_as_percent_of_the_mean_size": 2.0, "mean_absolute_difference_in_changes_between_members_as_percent_of_their_mean_size": 4.0}}}, {"quantity": "the holes' optical mass over that of the undoped host's rigid bands with as many, less one, in %", "methods_and_checks": ["Plane-wave PAW calculations in VASP 6.6.1 (our patched build) of ordered supercells with the undoped lattice, on r²SCAN's structures (with rVV10 in a layered host), with no spin–orbit coupling. Our own script unfolds their bands onto the host's. Between two shapes of cell, for 120 donors and acceptors in r²SCAN, the dopant's effect on the Fermi level differed by a median of 0.006 eV (2% of its depth), and for one in ten by over 0.04 eV (9%). Its effect on the mass differed by under 4% of the mass for nine in ten."], "members": [{"member": "1.56% of the Sb sites (2.7×10²⁰ cm⁻³)", "r²SCAN": 1.0, "TASK": 1.0, "LAK": 1.0}, {"member": "3.12% of the Sb sites (5.5×10²⁰ cm⁻³)", "r²SCAN": 1.0, "TASK": 1.0, "LAK": 1.0}, {"member": "6.25% of the Sb sites (1.1×10²¹ cm⁻³)", "HSE06": 0.0, "r²SCAN": 1.0, "TASK": 1.0, "LAK": 1.0}], "agreement": {"margin": 8.0, "all methods": {"on_each_member's_sign": {"agree": 0, "disagree": 0, "too_close_to_tell": 3}, "on_each_pair's_order": {"agree": 0, "disagree": 0, "too_close_to_tell": 3}}, "TASK against r²SCAN": {"on_each_member's_sign": {"agree": 0, "disagree": 0, "too_close_to_tell": 3}, "on_each_pair's_order": {"agree": 0, "disagree": 0, "too_close_to_tell": 3}, "mean_difference": 0.0, "mean_absolute_difference_as_percent_of_the_mean_size": null, "mean_absolute_difference_in_changes_between_members_as_percent_of_their_mean_size": null}, "LAK against r²SCAN": {"on_each_member's_sign": {"agree": 0, "disagree": 0, "too_close_to_tell": 3}, "on_each_pair's_order": {"agree": 0, "disagree": 0, "too_close_to_tell": 3}, "mean_difference": 0.0, "mean_absolute_difference_as_percent_of_the_mean_size": null, "mean_absolute_difference_in_changes_between_members_as_percent_of_their_mean_size": null}}}, {"quantity": "the rise of the vertical absorption edge with holes, at the undoped lattice, in eV", "methods_and_checks": ["Plane-wave PAW calculations in VASP 6.6.1 (our patched build) of ordered supercells with the undoped lattice, on r²SCAN's structures (with rVV10 in a layered host), with no spin–orbit coupling. Our own script unfolds their bands onto the host's. None of these functionals has the carriers' dynamical screening, which narrows a real doped crystal's gap, and only the hybrid has part of their exchange. The rise of the absorption edge, or of the Fermi level over the valence edge, missed our check: for 10 donors in oxides and GaN, HSE06's was always above the measured one, by a median of 0.24 eV, or 82%, and the meta-GGAs' by 0.23 to 0.29 eV. It had the right order in 39 of the 41 pairs of one lab's samples that differ by over 0.05 eV."], "members": [{"member": "1.56% of the Sb sites (2.7×10²⁰ cm⁻³)", "r²SCAN": 0.295, "TASK": 0.3, "LAK": 0.288}, {"member": "3.12% of the Sb sites (5.5×10²⁰ cm⁻³)", "r²SCAN": 0.457, "TASK": 0.482, "LAK": 0.443}, {"member": "6.25% of the Sb sites (1.1×10²¹ cm⁻³)", "HSE06": 0.646, "r²SCAN": 0.69, "TASK": 0.725, "LAK": 0.669}], "agreement": {"margin": 0.03, "all methods": {"on_each_member's_sign": {"agree": 3, "disagree": 0}, "on_each_pair's_order": {"agree": 3, "disagree": 0}}, "TASK against r²SCAN": {"on_each_member's_sign": {"agree": 3, "disagree": 0}, "on_each_pair's_order": {"agree": 3, "disagree": 0}, "mean_difference": 0.0217, "mean_absolute_difference_as_percent_of_the_mean_size": 4.5, "mean_absolute_difference_in_changes_between_members_as_percent_of_their_mean_size": 7.6}, "LAK against r²SCAN": {"on_each_member's_sign": {"agree": 3, "disagree": 0}, "on_each_pair's_order": {"agree": 3, "disagree": 0}, "mean_difference": -0.014, "mean_absolute_difference_as_percent_of_the_mean_size": 2.9, "mean_absolute_difference_in_changes_between_members_as_percent_of_their_mean_size": 3.5}}}, {"quantity": "the lattice's mean linear strain over the dopants' density, in Å³", "methods_and_checks": ["r²SCAN in VASP 6.6.1 (our patched build): the stress of an ordered supercell, relaxed at the undoped lattice, over the host's stiffness. Against measured lattices, for 17 dopants in Si, Ge, diamond, GaAs, GaSb and two oxides, the median error in the strain over the dopants' density was 0.25 Å³, or 9%, with every sign right, which passed our check. In those oxides, Nb's in SrTiO₃ was 1% too large, and Sn's in In₂O₃ 37% too small. It has no layered host."], "members": [{"member": "1.56% of the Sb sites (2.7×10²⁰ cm⁻³)", "r²SCAN": -5.54}, {"member": "3.12% of the Sb sites (5.5×10²⁰ cm⁻³)", "r²SCAN": -5.46}, {"member": "6.25% of the Sb sites (1.1×10²¹ cm⁻³)", "r²SCAN": -5.39}]}]}